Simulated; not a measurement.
{"formula": "Bi3SbS6", "space_group": "Cmc2_1", "property": "spontaneous polarisation and its reversal", "method": {"name": "r²SCAN+rVV10, with a search for a non-polar structure from which the Berry phase could be followed, at 0 K", "program": "The DFT code, with our own scripts for that search", "known_error": "In our tests on eight crystals a second program repeated the reference's energy within about 4 meV per atom, but those references all had sound paths to their crystals, and lay less than 200 meV per atom above them."}, "notes": ["The reference was relaxed with its symmetry held, and is given with its own axes, origin and order of sites.", "Of six far references that were found, DFT was given only the two that a learned potential, PET-OMat, chose after relaxing each itself. No value here is the potential's.", "References were sought only in the crystal's primitive cell. An antipolar order that needs a larger cell wasn't tried, and could lie far lower, even below the crystal.", "The values leave out spin–orbit coupling.", "The remaining notes are on the crystal's structure and ground state.", "Without spin–orbit coupling, the gap in r²SCAN+rVV10 of a compound of Pb, Bi or Po can be far wider than the real one, as it is in PbTe and Bi₂Te₃.", "With spin–orbit coupling a gap in r²SCAN+rVV10 is usually too narrow, so it needn't be nearer the real one than the gap without."], "caution": "Some of these results are doubtful; see the notes after them.", "values": {"spontaneous_polarisation_μC_per_cm2": null, "switching_barrier_upper_bound_meV_per_atom": null, "polar_well_depth_upper_bound_meV_per_atom": null, "ideal_switching_field_upper_bound_MV_per_cm": null, "reference_energy_above_the_crystal_meV_per_atom": 121, "reference_structure": {"space_group": "C2/c", "cell": {"a": 10.544, "b": 13.871, "c": 6.953, "beta": 101.09}, "sites": [["Bi", "4e", 0, 0.4136, 0.25], ["Bi", "8f", 0.202, 0.1177, 0.2745], ["Sb", "4e", 0, 0.8343, 0.25], ["S", "4a", 0, 0, 0], ["S", "4c", 0.25, 0.25, 0], ["S", "8f", 0.0985, 0.2684, 0.5101], ["S", "8f", 0.1685, 0.473, 1]]}}, "structure": {"cell": {"a": 10.913, "b": 13.848, "c": 6.943}, "sites": [["Bi", "4a", 0, 0.1066, 0], ["Bi", "8b", 0.1926, 0.39, 0.0268], ["Sb", "4a", 0, 0.3297, 0.5851], ["S", "4a", 0, 0.2652, 0.2098], ["S", "4a", 0, 0.476, 0.8389], ["S", "8b", 0.1613, 0.2376, 0.7574], ["S", "8b", 0.1724, 0.0297, 0.2379]], "relaxed_in": "r²SCAN+rVV10", "starting_structure": "a calculated one from the Alexandria database"}, "ground_state": {"method": "r²SCAN+rVV10", "program": "dft", "energy_above_hull_meV_per_atom": 92, "magnetic_order": "none"}, "notes_on_the_results": {"notes": ["No polarisation or barrier is given. The reference is a non-polar structure halfway to the reversed crystal, but it has no gap, or one under 0.15 eV, in r²SCAN+rVV10 (whose gaps are usually too narrow). Each atom is taken straight to a nearby place of its kind in the reversed copy, so routes on which a group turns far, and most on which layers slide, aren't tried.", "With no firm path to it, a reference this high says little of how firmly the crystal is polar, and no depth is given for the polar well.", "The search went on to far references, which take a large shear, or a shift of over 1.2 Å for some atom or 0.56 Å as a root mean square. Their paths' values are printed only for comparison, since a real crystal may well not switch by so long a route.", "A far one, in space group P-1, lies 51.8 meV per atom above the crystal. Its unrelaxed path's barrier is 335 meV per atom, and it carries 23.4 μC/cm².", "A far one, in space group P2_1/m, lies 88.4 meV per atom above the crystal. It gives no firm polarisation, since it has no gap, or one under 0.15 eV, in r²SCAN+rVV10 (whose gaps are usually too narrow). Followed across the little gap that is left, its path gives a polarisation of 23.4 μC/cm² along +c and a barrier of at most 98.7 meV per atom, which are too unsure to be given as values.", "The remaining notes are on the crystal's structure and ground state.", "Another structure of this formula, one from Alexandria in space group P2_1/m, lies 60 meV per atom below the crystal."]}, "run_times": {"this_property": ["r²SCAN+rVV10 relaxation, 7 runs (20 atoms): from 23 s (36 k-points, 6 steps) to 43 s (24 k-points, 16 steps) on 16 vCPUs (AMD EPYC), summing to 3.7 min.", "r²SCAN+rVV10 single point, 3 runs (20 atoms): from 14 s (90 k-points) to 20 s (200 k-points) on 16 vCPUs (AMD EPYC), summing to 51 s.", "r²SCAN+rVV10 single point with band energies, 9 runs (20 atoms): from 12 s (54 k-points, bands at 9 k-points) to 29 s (54 k-points, bands at 100 k-points) on 16 vCPUs (AMD EPYC), summing to 3.0 min.", "The learned potential PET-OMat, screening of polarisation-switching paths (20 atoms, 6 paths): 53 s on 4 vCPUs (AMD EPYC).", "r²SCAN+rVV10 single point with Berry-phase polarisation, 20 runs (20 atoms, 80 k-points): 12 to 28 s each on 16 vCPUs, summing to 6.7 min.", "Together these used 3.9 vCPU-hours."]}}